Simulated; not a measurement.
{"formula": "Tl2Cd2(SO4)3", "space_group": "P2_13", "property": "relaxed structure and ground state", "method": {"name": "r²SCAN+D4", "program": "dft", "in_general": "The crystal is relaxed with density functional theory in a plane-wave PAW code, using r²SCAN+D4, with spin. That is r²SCAN, a meta-GGA functional, with the D4 correction for dispersion forces. DFT starts from a learned potential's guess (PET-MAD or PET-OMat) where that lies near the starting structure, and from the starting structure too where the guess goes far. A few collinear magnetic orders are tried wherever a moment survives, and the relaxation keeps the starting symmetry unless such an order lowers it. All this is at 0 K, for perfectly ordered crystals, without zero-point energy, spin–orbit coupling or a Hubbard U. D4 adds an attraction between pairs of atoms, whose strength goes by their elements, their numbers of neighbours and their estimated charges, and a term for triples. For many elements the pairs' strength can change abruptly with the number of neighbours, which put steps of up to 40 meV per atom in the energies of their measured crystals as we scaled the cells. Such steps turned up with Be, Na, Mg, K, Ca, Cr, Mn, Fe, Co, Ni, Rb, Sr, Tc, Ru, Pd, In, Sn, Cs, Ba, Eu, Re, Os, Tl and Pb, though seldom with some of them. Smaller ones, of up to about 7 meV per atom, also turned up with some of the other elements, most often Mo and W.", "caveats": ["Spin–orbit coupling, which is left out, may narrow this gap. In our tests on 202 insulators with thallium, pooled over methods from PBE and r²SCAN to hybrids and G₀W₀, it took 0.15 eV off the gap in the median, and up to 1.0."]}, "notes": ["The dispersion term of r²SCAN+D4 can change abruptly with an atom's number of neighbours. As we scaled measured crystals' cells, this put steps of up to 13 meV per atom in the energies of some with Tl. We didn't check this crystal or its elements' references for such a step. One could make its cell and energy wrong."], "values": {"volume_Å3_per_atom": 14.39, "density_g_per_cm3": 5.6, "formation_energy_eV_per_atom": -1.532, "band_gap_eV": 5.06, "least_direct_gap_eV": 5.15, "magnetic_order": "none"}, "structure": {"cell": {"a": 10.303}, "sites": [["Tl", "4a", 0.059, 0.059, 0.059], ["Tl", "4a", 0.8203, 0.8203, 0.8203], ["Cd", "4a", 0.3362, 0.3362, 0.3362], ["Cd", "4a", 0.5842, 0.5842, 0.5842], ["S", "12b", 0.0138, 0.2279, 0.3781], ["O", "12b", 0.0225, 0.5938, 0.1612], ["O", "12b", -0.0009, 0.0541, 0.7632], ["O", "12b", 0.0296, 0.8195, 0.2229], ["O", "12b", 0.0997, 0.8457, 0.7348]], "relaxed_in": "r²SCAN+D4", "starting_structure": "a measured one from the Crystallography Open Database", "before_relaxation": {"space_group": "P2_13", "cell": {"a": 10.421}, "sites": [["Tl", "4a", 0.0518, 0.0518, 0.0518], ["Tl", "4a", 0.8175, 0.8175, 0.8175], ["Cd", "4a", 0.3322, 0.3322, 0.3322], ["Cd", "4a", 0.5896, 0.5896, 0.5896], ["S", "12b", 0.0141, 0.2222, 0.3758], ["O", "12b", 0.0001, 0.5958, 0.1732], ["O", "12b", 0.0121, 0.061, 0.741], ["O", "12b", 0.038, 0.8161, 0.218], ["O", "12b", 0.0981, 0.8553, 0.747]]}}, "measured": ["Measured at 295 K: a = 10.421 Å (Guelylah et al., Acta Crystallographica C, 1996; COD 2005699). The relaxed volume is 3.4% smaller. In the measured cell, the relaxed fractional coordinates put every atom within 0.28 Å of its measured place. One S atom's 4 nearest O in the measured crystal lie at a mean of 1.43 Å, and in the relaxed one the same atoms lie at a mean of 1.48 Å. Either the calculation or the measurement may be at fault, since published coordinates are often much less sure than the cell."], "notes_on_the_results": {"notes": ["Relaxed Tl₂Cd₂(SO₄)₃: space group P2_13, 76 atoms in the primitive cell, 14.39 Å³ per atom, 5.60 g/cm³", "Neighbours: Tl1 has 9 O (3 at 3.01, 3 at 3.02 and 3 at 3.11 Å) [3 more O at 3.62 Å]. Tl2 has 15 O at 3.02 to 3.42 Å. Cd1 has 6 O (3 at 2.24 and 3 at 2.27 Å) [CdO₆ octahedron, angles 80 to 101°]. Cd2 has 6 O (3 at 2.28 and 3 at 2.29 Å) [CdO₆ octahedron, angles 86 to 94°]. S has 4 O (2 at 1.47 and 2 at 1.49 Å). O1 and O3 have 1 S at 1.47 to 1.49 Å, 1 Cd at 2.28 to 2.29 Å (S–O–Cd 122 to 165°) and 2 Tl at 3.01 to 3.35 Å. O2 has 1 S at 1.49 Å, 1 Cd at 2.27 Å (S–O–Cd 139°) and 3 Tl (1 at 3.09, 1 at 3.11 and 1 at 3.42 Å). O4 has 1 S at 1.47 Å, 1 Cd at 2.24 Å (S–O–Cd 143°) and 1 Tl at 3.02 Å. The shortest Tl–S distance is 3.53 Å and Tl–Cd 3.89 Å.", "Formation energy: −1.532 eV per atom, from hcp Tl (space group P6_3/mmc), hcp Cd (space group P6_3/mmc), orthorhombic S₈ (space group Fddd) and O₂ molecules.", "Magnetism: no moments survive from a start with parallel spins.", "Band gap (r²SCAN+D4): 5.06 eV, indirect, from a point near k = (0.17, 0.17, 0.06) to R. The least direct gap is 5.15 eV, at a point near k = (0.44, 0.42, 0.42). Spin–orbit coupling, which is left out, may narrow this gap. In our tests on 202 insulators with thallium, pooled over methods from PBE and r²SCAN to hybrids and G₀W₀, it took 0.15 eV off the gap in the median, and up to 1.0. Here k is in the reciprocal axes of the conventional cell."]}, "run_times": {"this_calculation": ["The learned potential PET-MAD, first guess at the structure, which DFT may not use (76 atoms): 19 s on 4 vCPUs (AMD EPYC).", "r²SCAN+D4 single point (76 atoms, 3×3×3 k-mesh, spin-polarised): 2.0 min on 16 vCPUs (Intel Xeon).", "r²SCAN+D4 relaxation, 2 runs (76 atoms): 79 s (54 k-points, 2 steps) and 9.5 min (3×3×3 k-mesh, 17 steps) on 16 vCPUs.", "r²SCAN+D4 single point with band energies, 4 runs (76 atoms, 3×3×3 k-mesh): from 88 s (bands at 14 k-points) to 1.8 min (bands at 19 k-points) on 16 vCPUs (AMD EPYC), summing to 6.4 min.", "Together these used 5.1 vCPU-hours."]}}